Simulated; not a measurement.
{"formula": "Fe4O5F3", "space_group": "P1", "property": "band gap and magnetic moments under pressure", "method": {"name": "r²SCAN+U (U = 2.5 eV on Fe), from cells of slightly less and more volume with the shape and atoms relaxed, at 0 K", "program": "dft", "known_error": "In our tests of r²SCAN on nine mostly stiff crystals without moments, the gap's dE/d ln V was on average 1.0 eV from the measured one and its dE/dP 7 meV per GPa, though a soft crystal's error per GPa can be many times that, and those tests say nothing of a magnet's slopes."}, "notes": ["The remaining notes are on the crystal's structure and ground state.", "In our tests on oxides, the gap in r²SCAN with a U missed measured ones by 0.5 eV on average, and was about as often too wide as too narrow.", "r²SCAN+U can choose the wrong magnetic order, or give one to a crystal that really has none."], "caution": "Some of these results are doubtful; see the notes after them.", "structure": {"cell": {"a": 4.654, "b": 5.968, "c": 9.317, "alpha": 89.34, "beta": 85.74, "gamma": 89.21}, "sites": [["Fe", "1a", 0, 0, 0], ["Fe", "1a", 0.0025, 0.5045, 0.5139], ["Fe", "1a", 0.0125, 0.9912, 0.5096], ["Fe", "1a", 0.4546, 0.7538, 0.2364], ["Fe", "1a", 0.4787, 0.7526, 0.7307], ["Fe", "1a", 0.4996, 0.2524, 0.2576], ["Fe", "1a", 0.5494, 0.2353, 0.7687], ["Fe", "1a", 0.9715, 0.5, 0.0129], ["O", "1a", 0.1655, 0.758, 0.0942], ["O", "1a", 0.2015, 0.7446, 0.595], ["O", "1a", 0.2958, 0.4868, 0.3488], ["O", "1a", 0.2886, -0.004, 0.8572], ["O", "1a", 0.3074, 0.0142, 0.3475], ["O", "1a", 0.6809, 0.4939, 0.1625], ["O", "1a", 0.7016, 0.0117, 0.1543], ["O", "1a", 0.6978, 0.4916, 0.6597], ["O", "1a", 0.7044, -0.0027, 0.6533], ["O", "1a", 0.8197, 0.2419, 0.9152], ["F", "1a", 0.204, 0.2569, 0.1007], ["F", "1a", 0.2018, 0.2458, 0.6059], ["F", "1a", 0.2953, 0.4962, 0.8568], ["F", "1a", 0.7804, 0.7415, 0.9044], ["F", "1a", 0.8069, 0.751, 0.4033], ["F", "1a", 0.8066, 0.2497, 0.4094]], "relaxed_in": "r²SCAN+U (U = 2.5 eV on Fe)", "starting_structure": "a calculated one from the Materials Project"}, "values": {"gap_slope_with_pressure_meV_per_GPa": null, "gap_slope_with_log_volume_eV": null, "least_direct_gap_slope_with_log_volume_eV": null, "log_moment_slope_with_log_volume": 0.2, "hydrostatic_bulk_modulus_GPa": 133}, "ground_state": {"method": "r²SCAN+U", "program": "dft", "energy_above_hull_meV_per_atom": 74, "band_gap_eV": 0.45, "magnetic_order": "ferrimagnetic"}, "notes_on_the_results": {"notes": ["With 2% less and more volume (steps of 0.02 in ln V), and the shape and atoms relaxed, in the same magnetic order, the pressure changes by +2.95 and −2.37 GPa, which is a bulk modulus of 133 GPa. Each 1% of volume changes a by 0.51%, b by 0.09% and c by 0.43%, and the angles too.", "The r²SCAN+U gap changes by +27 meV when squeezed and by −16 meV when stretched. Those make no single slope. The squeezed side alone gives a dE/d ln V of −1.33 eV and the stretched side −0.78, and neither counts as a result.", "The least direct gap changes by +13 meV when squeezed and by −1 meV when stretched. Those make no single slope. The squeezed side alone gives a dE/d ln V of −0.63 eV and the stretched side −0.06, and neither counts as a result.", "The integral of the spin density's size, which is 1.46 μB per atom, changes by −0.41% when squeezed and by +0.40% when stretched, so d ln m/d ln V is 0.20.", "The remaining notes are on the crystal's structure and ground state.", "Another structure of this formula, one from the Materials Project in space group Amm2, lies 8 meV per atom below the crystal."]}, "run_times": {"this_property": ["r²SCAN+U relaxation in a fixed cell, 11 runs (24 atoms, 144 k-points, spin-polarised): from 79 s (3 steps) to 5.9 min (6 steps) on 16 vCPUs, summing to 46 min.", "r²SCAN+U single point with band energies, 3 runs (24 atoms, 144 k-points, spin-polarised): from 75 s (bands at 63 k-points) to 1.9 min (bands at 65 k-points) on 16 vCPUs (Intel Xeon), summing to 5.0 min.", "Together these used 13 vCPU-hours."]}}